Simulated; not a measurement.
{"formula": "K2Hg2(SO3)Cl4", "space_group": "P2_1/m", "property": "large polarons", "method": {"name": "r²SCAN, by Fröhlich's model and Feynman's solution of it, from the band masses, the Born charges and the vibrations at Γ", "program": "dft", "known_error": "In our tests on six simple semiconductors and halides, the electrons' coupling lay within 20% of the value that follows from measurements in five (listed by Devreese, arXiv:cond-mat/0004497) and was half of it in CuCl (whose measured phonon we took from memory), and holes, edges of d or f bands and compounds of Pb, Bi or Po weren't tested."}, "notes": ["Spin–orbit coupling is left out. Where an edge is made of the levels of Hg, other than s levels, it can change that carrier's mass severalfold, and the other values change with the mass.", "Masses are in electron masses, at the polar phonons' energy from each band edge, and α is the Fröhlich coupling. The model leaves out short-range forces, which can trap a carrier whatever its α.", "Here k is in the reciprocal vectors of the cell that is given.", "The remaining notes are on the crystal's structure and ground state.", "The gap in r²SCAN is typically 20 to 30% too narrow, by our tests."], "caution": "Some of these results are doubtful; see the notes after them.", "structure": {"cell": {"a": 9.612, "b": 5.997, "c": 10.253, "beta": 110.57}, "sites": [["K", "2e", 0.1014, 0.25, 0.1776], ["K", "2e", 0.628, 0.25, 0.9444], ["Hg", "2e", 0.0857, 0.25, 0.6336], ["Hg", "2e", 0.613, 0.25, 0.4723], ["O", "2e", 0.3521, 0.25, 0.9184], ["O", "4f", 0.1384, 0.0471, 0.9331], ["S", "2e", 0.1905, 0.25, 0.8823], ["Cl", "2e", 0.3382, 0.25, 0.5325], ["Cl", "2e", 0.4793, 0.25, 0.2311], ["Cl", "2e", 0.7769, 0.25, 0.7085], ["Cl", "2e", 0.9185, 0.25, 0.391]], "relaxed_in": "r²SCAN", "starting_structure": "a calculated one from the Materials Project"}, "values": {"electron_frohlich_coupling": null, "electron_polaron_binding_meV": null, "electron_polaron_mass_m_e": null, "hole_frohlich_coupling": null, "hole_polaron_binding_meV": null, "hole_polaron_mass_m_e": null, "mean_longitudinal_polar_phonon_meV": null}, "ground_state": {"method": "r²SCAN", "program": "dft", "energy_above_hull_meV_per_atom": 36, "magnetic_order": "none"}, "notes_on_the_results": {"notes": ["A vibration at Γ is too near zero to tell whether the crystal would distort. It lies at 24i cm⁻¹, and its kinetic energy is 67% O and 24% K.", "ε∞ is 3.20. What follows is for the undistorted crystal, and leaves out any vibration that stays imaginary with the long wave's own field. By the others, 1/ε∞ − 1/ε₀, as a mean over directions, is 0.255. The longitudinal polar modes that screen most lie between 7 and 34 meV. One mean stands for them only roughly. Of all this, only ε∞ counts as a value.", "Electrons, at the zone-boundary point k = (0, 0, 0.5): the conductivity mass is 1.0, and α uses ⟨√m⟩² = 1.0. Summed over the polar modes, α is 7.75, and with a mean phonon of 18 meV the length √(ħ/2mω) is 14.4 Å. The polaron is bound by 164 meV, and its mass is 33. The polaron's binding and mass are unsure, since so strongly coupled a carrier may well trap itself and hop, which a large polaron's model doesn't describe. None of these numbers for the electrons counts as a value, since the crystal may distort.", "Holes, at the zone-boundary point k = (0.5, 0.5, −0.5): the conductivity mass is 1.6, and α uses ⟨√m⟩² = 1.6, over 2 bands. Summed over the polar modes, α is 9.31, and with a mean phonon of 18 meV the length √(ħ/2mω) is 11.7 Å. The polaron is bound by 216 meV, and its mass is 200. With the band's anisotropy, the coupling is taken to add to the polaron's mass as α = 10.30 would in a round band. The bands' mixing, which is left out, would make the polaron heavier. By direction and band, the masses run from about 0.50 to 4.4 or more, so one mass stands for them only roughly. The polaron's binding and mass are unsure, since so strongly coupled a carrier may well trap itself and hop, which a large polaron's model doesn't describe. None of these numbers for the holes counts as a value, since the crystal may distort."]}, "run_times": {"this_property": ["r²SCAN DFPT Γ-point phonons, permittivity and Born charges with their ground state (24 atoms, 16 k-points, further k-points of its own for the field's response): 86 s on 16 vCPUs (AMD EPYC).", "r²SCAN single point with band energies, 2 runs (24 atoms, 16 k-points, bands at 105 k-points): 19 to 26 s each on 16 vCPUs (AMD EPYC).", "r²SCAN single point with band energies (24 atoms, 16 k-points, bands at 1 k-point): 12 s on 4 vCPUs (AMD EPYC).", "Together these used 36 vCPU-minutes."]}}